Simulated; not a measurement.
{"formula": "Mg4Ta2O9", "space_group": "P-3c1", "property": "an insulator's gap by self-consistent GW, with excitons in the screening", "method": {"name": "QSGW with the vertex, starting from the crystal as relaxed in r²SCAN", "program": "VASP 6.6.1; our DFT code", "as_run": ["QSGW with the vertex, by VASP on top of our DFT code's G₀W₀, on the structure that r²SCAN relaxed in our DFT code, without spin–orbit coupling or phonons. Starting from HSE06, the levels and orbitals are iterated in both G and the screening, first plainly and then with the attraction between electrons and holes in the screening."], "by_quantity": ["band gap, least direct gap: QSGW with the vertex"], "in_general": "Quasiparticle self-consistent GW, with a vertex that adds the attraction between electrons and holes to its screening, and so removes most of plain QSGW's excess. A like method missed measured gaps by 0.3 eV on average over 101 crystals (Großmann and colleagues, 2025). Spin–orbit coupling and phonons, which both narrow gaps, are left out. Our DFT code calculates the first step and VASP the further cycles. Our own scripts extrapolate the first step in plane waves and k-points, add the cycles' change, corrected for their coarse mesh, and interpolate onto denser bands.", "caveats": ["The vertex's step is from 4 k-points, with 72 filled bands and 34 empty ones. The numerical error is about ±0.37 eV, its largest part from the vertex's bands and cycles."]}, "notes": ["QSGW with the vertex, by VASP on top of our DFT code's G₀W₀, on the structure that r²SCAN relaxed in our DFT code, without spin–orbit coupling or phonons. Starting from HSE06, the levels and orbitals are iterated in both G and the screening, first plainly and then with the attraction between electrons and holes in the screening.", "The attraction between electrons and holes makes the electrons screen more strongly, and that is what narrows the gap.", "Spin–orbit coupling on Ta can narrow the gap by tenths of an eV or more where its p or d states form a band edge, above all a degenerate one."], "caution": "Some of these results are doubtful; see the notes after them.", "structure": {"cell": {"a": 5.155, "c": 14.029}, "sites": [["Mg", "4d", "1/3", "2/3", 0.0162], ["Mg", "4d", "1/3", "2/3", 0.3094], ["Ta", "4c", 0, 0, 0.1427], ["O", "6f", 0.2885, 0, 0.25], ["O", "12g", 0.0287, 0.3467, 0.9153]], "relaxed_in": "r²SCAN", "starting_structure": "a measured one from the Crystallography Open Database"}, "values": {"band_gap_by_QSGW_with_the_vertex_in_eV": 7.86, "least_direct_gap_by_QSGW_with_the_vertex_in_eV": 7.86}, "notes_on_the_results": {"notes": ["Band gap by QSGW with the vertex: 7.86 eV, direct, at Γ. Other k-points, in another valley or along a flat band, lie so near an edge in energy that whether the gap is direct is too close to tell.", "Between the two edge states HSE06 gives a gap of 5.98 eV, one step of GW from it gives 7.31, QSGW gives 8.22 and QSGW with the vertex gives 7.86."], "on_the_method": {"uncertainty_of_the_calculation": {"band gap": "0.37 eV"}}}, "run_times": {"this_calculation": ["Our DFT code, G₀W₀@HSE06 quasiparticle energies with their ground state, 2 runs (30 atoms, 853 bands, 100 eV screening cutoff): 3.3 min (9 k-points) and 19 min (24 k-points) on 16 vCPUs (AMD EPYC).", "Our DFT code, G₀W₀@r²SCAN quasiparticle energies with their ground state, 2 runs (30 atoms, 4 k-points): 93 s (853 bands, 100 eV screening cutoff) and 2.9 min (937 bands, 105 eV screening cutoff) on 4 vCPUs (AMD EPYC).", "Our DFT code, G₀W₀@r²SCAN quasiparticle energies with their ground state (30 atoms, 4 k-points, 1,702 bands, 165 eV screening cutoff): 5.7 min on 16 vCPUs (Intel Xeon).", "Our DFT code, G₀W₀@r²SCAN quasiparticle energies with their ground state (30 atoms, 4 k-points, 3,222 bands, 260 eV screening cutoff): 6.6 min on 60 vCPUs (AMD EPYC).", "Our DFT code, r²SCAN single point with band energies (30 atoms, 36 k-points, bands at 4 k-points): 7 s on 4 vCPUs (AMD EPYC)."]}}